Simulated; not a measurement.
{"formula": "NiPtZn", "space_group": "C2/m", "property": "plasma frequency and Fermi velocity", "method": {"name": "r²SCAN", "program": "The DFT code and BoltzTraP2 26.3.1", "known_error": "In our tests on 28 metals, its plasma frequencies missed the measured ones by 13% in the median and were mostly too high, most of all in the magnets Fe and FeSn, at 1.7 and 2.6 times the measured."}, "notes": ["BoltzTraP2 interpolated the bands from 814 irreducible k-points. The sums over the Fermi surface are at 300 K, without spin–orbit coupling. The plasma frequency is Drude's, unscreened. All electrons are taken to have one mean free path λ, which isn't calculated. Correlations that make electrons heavier are left out.", "These are the figures of the magnetic order that is given, and can change much with that order.", "The remaining notes are on the crystal's structure and ground state.", "r²SCAN can give a metal moments that are too large, or that the real one lacks, and can choose the wrong order."], "values": {"plasma_frequency_eV": 5.16, "rms_fermi_velocity_1e5_m_per_s": 5.12, "resistivity_times_mean_free_path_1e-16_ohm_m2": 11.9, "lowest_plasma_frequency_eV": 4.66, "highest_plasma_frequency_eV": 5.62, "resistivity_times_mean_free_path_along_best_axis_1e-16_ohm_m2": 11.1, "resistivity_times_mean_free_path_along_worst_axis_1e-16_ohm_m2": 12.9, "spin_polarisation_of_current_percent": 58}, "structure": {"cell": {"a": 8.029, "b": 3.841, "c": 5.221, "beta": 103.66}, "sites": [["Ni", "2a", 0, 0, 0], ["Ni", "2c", 0, 0, 0.5], ["Pt", "4i", 0.3356, 0, 0.1766], ["Zn", "4i", 0.3372, 0, 0.6704]], "relaxed_in": "r²SCAN", "starting_structure": "a calculated one from the Alexandria database"}, "ground_state": {"method": "r²SCAN", "program": "dft", "energy_above_hull_meV_per_atom": 63, "magnetic_order": "ferromagnetic"}, "notes_on_the_results": {"notes": ["The plasma frequency is 5.62 eV at 16° from a, 5.16 along b and 4.66 at 16° from the normal to the ab plane, with a root mean square of 5.16.", "The resistivity times λ is 11.1 × 10⁻¹⁶ Ω m² along b, 11.9 at 14° from a and 12.9 at 14° from the normal to the ab plane, with a harmonic mean of 11.9.", "The mean plasma frequency is 4.59 eV for the majority spin and 2.36 eV for the minority spin, which add in squares. In these sums the two spins have 0.15 and 0.36 states per eV and atom, with root-mean-square velocities of 8.43 and 2.79 × 10⁵ m/s. With one relaxation time, the current's spin polarisation is 58%, in favour of the majority spin."]}, "run_times": {"this_property": ["r²SCAN single point with band energies, 3 runs (6 atoms, 1,296 k-points, spin-polarised): from 18 s (bands at 320 k-points) to 46 s (bands at 814 k-points) on 16 vCPUs, summing to 95 s.", "BoltzTraP2, band interpolation and Boltzmann transport, 2 runs (6 atoms): 16 s (10 bands, 814 irreducible k-points) and 17 s (9 bands, 262 irreducible k-points) on 4 vCPUs (AMD EPYC).", "Together these used 28 vCPU-minutes."]}}